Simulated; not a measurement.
{"formula": "Ba3Co2Sn7", "space_group": "Cmmm", "property": "relaxed structure and formation energy", "method": {"name": "r²SCAN", "program": "dft", "known_error": "On magnetic metals in our tests, it missed measured formation enthalpies by 0.08 eV per atom and volumes by 2% on average. Its competing phases and elements may have used any of our builds. Put on one zero, their energies agreed within 0.13 meV per atom in nine of ten, but about one magnetic run in fifty ended in another state."}, "notes": ["A learned potential took the relaxation's first steps, and DFT finished it. No distortion of lower symmetry was looked for, except any that an order of spins or orbitals brings, so the crystal may be unstable against one.", "The values with spin–orbit coupling rest on a further run, with no atom moved and the spins started along c. All the others leave it out.", "The hull is built from a list of measured and predicted phases of these elements, in the same method. Most of those were relaxed by a learned potential and then loosely by DFT, which in a few left the potential's cell as it was.", "In our tests the cohesive energies of 22 transition metals missed by 0.4 eV per atom on average, and a compound carries its elements' errors in proportion.", "The states at the Fermi level are averaged over about 0.1 eV.", "A label such as Ba1 counts that element's sites, in the structure's order.", "Our list of phases has no other structure of this formula, so none was compared.", "r²SCAN puts the magnetic metals Cr, Fe and Co too low in energy beside many of their compounds, so one that has been made can seem unstable, most of all where that element is among its competing phases. In our tests, the formation energies of CoSb, Co₂P, Zr₂Co, HfCo₂, FeGe, FeSi and Cr₃Si lay about 0.1 to 0.2 eV per atom above measured ones, but those of Pt's alloys with Cr or Fe (CrPt₃, FePt, FePt₃ and Fe₃Pt) lay about as far below. r²SCAN puts grey tin, the reference for Sn, about 0.1 eV per atom too far below white tin, the metal (against the real difference in Mehl et al., arXiv:2010.07168). So a metal's formation energy can be about 0.1 eV too high for each Sn atom, as our fit to measured intermetallics also finds, with a wide scatter. That changes its energy above the hull only where elemental Sn is a competing phase.", "r²SCAN can give a metal moments that are too large, or that the real one lacks, and can choose the wrong order."], "values": {"formation_energy_eV_per_atom": -0.352, "energy_above_hull_meV_per_atom": 169, "cohesive_energy_eV_per_atom": 3.55, "band_gap_eV": 0.0, "states_at_fermi_level_per_eV_per_atom": 0.59, "unenhanced_sommerfeld_coefficient_mJ_per_K2_per_mol_of_atoms": 1.39, "density_g_per_cm3": 6.73, "volume_Å3_per_atom": 27.96, "magnetic_order": "antiferromagnetic", "kind_of_order_is_decided_in_this_method": true, "net_moment_μB_per_formula_unit": 0.0, "formation_energy_with_spin_orbit_eV_per_atom": -0.354, "band_gap_with_spin_orbit_eV": 0.0, "states_at_fermi_level_with_spin_orbit_per_eV_per_atom": 0.6, "dimensions_of_bonding": 3, "is_polar": false, "nearest_neighbours_Å": {"Co–Sn": 2.59, "Ba–Sn": 3.42}, "neighbours": {"Ba1": "12 Sn (4 at 3.42 and 8 at 3.53 Å) and 2 Co at 3.66 Å", "Ba2": "10 Sn (4 at 3.56, 4 at 3.63 and 2 at 3.73 Å) and 4 Co at 3.78 Å", "Co": "5 Sn (1 at 2.59, 2 at 2.61 and 2 at 2.71 Å) and 5 Ba (1 at 3.66 and 4 at 3.78 Å)", "Sn1": "4 Ba at 3.42 Å and 8 Sn (4 at 3.48 and 4 at 3.58 Å) [cuboctahedron]", "Sn2": "1 Co at 2.59 Å, 2 Sn at 3.00 Å and 6 Ba (4 at 3.56 and 2 at 3.73 Å)", "Sn3 and Sn4": "2 Co at 2.61 to 2.71 Å (131 to 132° apart), 6 Sn at 3.42 to 3.58 Å and 4 Ba at 3.53 to 3.63 Å"}, "lowest_mixture_of_other_formulas": [{"formula": "BaSn2", "space_group": "P-3m1", "share_of_atoms": 0.75, "formation_energy_eV_per_atom": -0.696, "structure_is_from": "the Materials Project"}, {"formula": "Co", "share_of_atoms": 0.167}, {"formula": "Sn", "share_of_atoms": 0.083}], "energy_above_that_mixture_meV_per_atom": 169}, "structure": {"cell": {"a": 4.761, "b": 28.662, "c": 4.918}, "sites": [["Ba", "2a", 0, 0, 0], ["Ba", "4j", 0, 0.3159, 0.5], ["Co", "4i", 0, 0.1279, 0], ["Sn", "2c", 0.5, 0, 0.5], ["Sn", "4i", 0, 0.2182, 0], ["Sn", "4i", 0, 0.4091, 0], ["Sn", "4j", 0, 0.0884, 0.5]], "relaxed_in": "r²SCAN", "before_relaxation": {"source": "a calculated one from the Alexandria database", "space_group": "Cmmm", "cell": {"a": 4.808, "b": 28.419, "c": 4.896}, "sites": [["Ba", "2a", 0, 0, 0], ["Ba", "4j", 0, 0.3157, 0.5], ["Co", "4i", 0, 0.1263, 0], ["Sn", "2c", 0.5, 0, 0.5], ["Sn", "4i", 0, 0.2168, 0], ["Sn", "4i", 0, 0.4082, 0], ["Sn", "4j", 0, 0.0901, 0.5]]}}, "notes_on_the_results": {"notes": ["The formation energy is relative to bcc Ba, ferromagnetic fcc Co (lower in r²SCAN than its usual form) and grey Sn."]}, "run_times": {"relaxation_and_ground_state": ["The learned potential PET-OMat, first guess at the structure, which DFT may not use (12 atoms): 7 s on 4 vCPUs (AMD EPYC).", "r²SCAN single point, 4 runs (12 atoms): from 22 s (100 k-points, light settings) to 75 s (100 k-points, spin-polarised, light settings) on 4 vCPUs (Intel Xeon), summing to 3.0 min.", "r²SCAN single point, 15 runs (spin-polarised): from 17 s (12 atoms, 120 k-points, light settings) to 85 s (24 atoms, 144 k-points) on 16 vCPUs (Intel Xeon), summing to 8.2 min.", "r²SCAN relaxation, 2 runs (spin-polarised): 52 s (12 atoms, 120 k-points, 6 steps) and 1.8 min (24 atoms, 60 k-points, 5 steps) on 16 vCPUs (Intel Xeon).", "r²SCAN single point with band energies (24 atoms, 144 k-points, bands at 135 k-points, spin-polarised): 4.0 min on 16 vCPUs (Intel Xeon).", "r²SCAN single point with density of states (24 atoms, 30 k-points, 240-point k-mesh for the density of states, spin-polarised): 69 s on 16 vCPUs (Intel Xeon).", "r²SCAN+SOC single point with density of states (24 atoms, 30 k-points, 240-point k-mesh for the density of states): 4.4 min on 16 vCPUs (Intel Xeon).", "Together these used 5.6 vCPU-hours."]}}